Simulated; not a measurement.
{"formula": "YMgPt4Ga2", "space_group": "R-3m", "property": "electric field gradients and quadrupole couplings", "method": {"name": "r²SCAN", "program": "dft", "known_error": "These runs use's own PAW data, which differ from the ground state's."}, "notes": ["The gradients are for atoms at rest. Vzz is the tensor's principal value of largest size. A coupling is the size of eQVzz/h, for the isotope's tabulated quadrupole moment Q (Stone, IAEA, INDC(NDS)-0833, 2021). A site's number counts its element's sites in the structure's order.", "Spin–orbit coupling is left out, which can move the gradients at and beside Pt. In our tests it moved some heavy elements' by next to nothing, and Bi's in Bi₂Se₃ by over half."], "caution": "Some of these results are doubtful; see the notes after them.", "structure": {"cell": {"a": 4.306, "c": 25.419}, "sites": [["Y", "3a", 0, 0, 0], ["Mg", "3b", 0, 0, 0.5], ["Pt", "6c", 0, 0, 0.1313], ["Pt", "6c", 0, 0, 0.4001], ["Ga", "6c", 0, 0, 0.2434]], "relaxed_in": "r²SCAN", "starting_structure": "a calculated one from the Alexandria database"}, "values": {"sites": {"Y": {"Vzz_1e21_V_per_m2": -2.64, "asymmetry": 0.0}, "Mg": {"Vzz_1e21_V_per_m2": -0.09, "asymmetry": 0.0, "isotope": "25Mg", "quadrupole_coupling_size_MHz": 0.444, "highest_NQR_line_MHz": 0.133}, "Pt1": {"Vzz_1e21_V_per_m2": 1.07, "asymmetry": 0.0, "Vzz_axis": "along c (towards a neighbouring Ga)"}, "Pt2": {"Vzz_1e21_V_per_m2": 7.83, "asymmetry": 0.0, "Vzz_axis": "along c (towards a neighbouring Mg)"}, "Ga": {"Vzz_1e21_V_per_m2": 7.14, "asymmetry": 0.0, "isotope": "69Ga", "quadrupole_coupling_size_MHz": 29.5, "highest_NQR_line_MHz": 14.8}}}, "ground_state": {"method": "r²SCAN", "program": "dft", "energy_above_hull_meV_per_atom": 91, "magnetic_order": "none"}, "notes_on_the_results": {"notes": ["At Pt1, a coarser mesh of k-points changes the gradient by 10%.", "By Löwdin's projections in the DFT code, Pt1's d orbitals hold 9.20 electrons, and dxy + dx²−y² − (dxz + dyz)/2 − dz² is +0.04, with z along the axis of Vzz; Pt2's d orbitals hold 9.09 electrons, and dxy + dx²−y² − (dxz + dyz)/2 − dz² is −0.18, with z along the axis of Vzz. These counts move charge from anions to cations, so they compare only between sites with like neighbours, and to about 0.03 electron. A positive imbalance makes Vzz more positive, but uneven p orbitals, which aren't counted, often outweigh it.", "The gradient at Pt1 and Pt2 is what is left of large parts that cancel.", "At Y, Mg and Ga, a coarser mesh of k-points may change the gradient by up to a quarter, or by 0.04 × 10²¹ V/m² where it is small.", "We haven't compared a gradient at Pt1 and Pt2 with measurement, so the known error doesn't cover it."]}, "run_times": {"this_property": ["r²SCAN single point with electric field gradients (8 atoms, 3,200 k-points): 1.7 min on 4 vCPUs (Intel Xeon).", "r²SCAN single point with electric field gradients on a coarser k-mesh as a check (8 atoms, 1,350 k-points): 24 s on 4 vCPUs (Intel Xeon).", "r²SCAN single point (8 atoms, 722 k-points): 36 s on 4 vCPUs (Intel Xeon).", "Together these used 11 vCPU-minutes."]}}